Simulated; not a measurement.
{"kind": "the pinning of a ferroelectric domain wall by a point defect", "material": "Hf₀.₅Zr₀.₅O₂ (ordered, in planes that alternate along c)", "phase": "the polar orthorhombic phase (Pca2₁), with its long axis a, its polar and spacer layers of oxygen stacked along b, and its polar axis c. Its non-polar parent is taken as the cubic fluorite", "condition": "on its own relaxed lattice", "wall": "180° wall on (010), with the tetragonal pattern reversed and the polar layers in register, which is locally Pbca", "domains": "B is A under the operation (a,b,−c) about a cation's site of the cubic fluorite. The tetragonal pattern is the oxygen columns' alternating shift along a.", "route": "As the wall moves, the threefold oxygens pass through the cations' plane, into the next tetrahedron along c. A layer that is half switched shears towards the monoclinic phase, and isn't counted as a form of this wall.", "defect": "Te in place of Hf, neutral", "site": "at (0, 0, 0) of the non-polar parent's cell", "method": "Plane-wave PAW DFT at 0 K, with no applied field and no zero-point energy, in our DFT code, whose builds are named with the runs below. The main method is r²SCAN+rVV10, on whose forces the structures were relaxed. The periodic cell has 168 sites and two walls, and is 35 Å long. Its vectors are held at the clean cell's, midway through a step. The defect repeats every 7.3 Å along the wall, one to 53 Å², and every energy is for that area. One wall was put at 4 places, 5.0 Å apart. At each, the defect began on its own site, wherever the switching had carried that, and its diffusion wasn't searched. Deep in a domain the defect lies 11.3 Å or more from either wall. Each time DFT relaxed it, the learned potential PET-MAD then relaxed 11 shaken copies, and DFT tried the lowest other forms that it found, and those from the wall's other places, if any. PET-MAD also relaxed up to 10 starts each time with one nearby oxygen moved by about 1 Å. DFT tried up to three low forms from those, and any like forms from the other places, short of a hop, which lowered none of the structures. A wall's stated distance leaves out any slide or lean of under a fifth of a step. At its lowest place, the host's moves and any empty site count from a clean cell whose wall lies only about there, which can shift them by 0.1 Å or more. A climbing elastic band joins each place to the next. It began on the clean wall's path, and on another too where PET-MAD found a lower one from other orders of the moving rows. The values in r²SCAN, PBEsol, LDA and HSE06 are single points on the main method's structures, stretched to each one's own lattice, which tend to agree better than separate relaxations would. Our DFT code's energies are on a shifted 2×2×1 k-mesh, at a cutoff of 540 eV (510 in HSE06). Its search for lower electronic states was on for each of those points, which were closed shells, without spin.", "numerical_checks": "For 55 cases in AlN, GaN and ZnO, a cell of 1.5 or 2 times the area, with longer columns, changed 54 bindings by 0.012 eV on average (7% of their mean size, and 0.15 eV at most, though some under 0.04 eV rose by half or more), and one by 0.22 eV, or 46% (GaN's N vacancy with a charge of +3, which took another form in the wider cell). But the barrier through the defect, less the clean wall's, fell in 46 of the 47 that have one, on average by about 100% of its mean size, and in nine enough to change its sign. For three defects in PbTiO₃, at 2.25 times the area, those two changes were 27% and 87%. For six at HfO₂'s Pbca wall, at twice the area, they were 7% and 104%, and for a charged vacancy the second changed sign. At another of HfO₂'s (010) walls three bindings fell by 8 to 38%, most for a charged vacancy that had held the wall partway through a step. So barriers, and such bindings, hold only for the cell that is named. Other walls of fluorites, and the niobates, hadn't been compared so. In 16 cases VASP's bindings on the same structures differed by 4% on average. Three times as many shaken copies changed none of 15 defects in AlN, HfO₂ and PbTiO₃ by over 1 meV, but shakes can miss a lower form altogether. Only fluorites can have had such starts, and the method says if they did. ", "series": ["The 180° wall on (010), with the tetragonal pattern reversed and the polar layers in register, which is locally Pbca, moving so that the threefold oxygens pass through the cations' plane, into the next tetrahedron along c, in Hf₀.₅Zr₀.₅O₂ (ordered, in planes that alternate along c), on its own relaxed lattice, with a defect at (0, 0, 0) of the non-polar parent's cell, in a supercell of 168 sites, changing the defect", "The 180° wall on (010), with the tetragonal pattern reversed and the polar layers in register, which is locally Pbca, moving so that the threefold oxygens pass through the cations' plane, into the next tetrahedron along c, with Te in place of a cation, neutral, at (0, 0, 0) of the non-polar parent's cell, in a supercell of 168 sites, changing the crystal"], "lab_check": "No measured wall energy, barrier or binding energy was found for HfO₂ or ZrO₂, so these values are unchecked. Of the first twelve 180° walls calculated in Hf₀.₅Zr₀.₅O₂, the main method's lowest is the one that is locally Pbca, which is the one that has been imaged (PMC8814215). That is a weak test, since earlier calculations agree. A preprint's line scans find more La at two of HfO₂'s walls than in the domains (arXiv:2603.15041), and our mark, set beforehand, was that La paired with a vacancy binds by over 0.05 eV at more than half of the walls. It does so at four of the six that were calculated, one of them by only 0.07 eV, and the other two give no binding, since the vacancy hops. That too is weak, as it tests only a sign, and our rule for telling a hop was settled after those runs.", "frame": "The wall lies in the xy plane, with the domain A above it and B below, and a step moves it upwards, so that B grows. From the non-polar parent, A's cations are shifted against its anions towards +x, and B's towards −x, and at a 90° wall both towards +z as well. A row is a line of atoms along x.", "meanings": "The binding energy is how far the lowest of the wall's places lies below the defect deep in the domain that it prefers. It's about zero or negative for a defect that repels the wall. The highest climb is the largest rise from any place to a later one as the wall passes, where steps beyond those calculated are taken to have the clean barrier.", "binding_energy_eV": {"r²SCAN+rVV10": 0.029, "r²SCAN": 0.033, "PBEsol": 0.027, "LDA": 0.022, "HSE06": 0.036}, "energy_deep_in_B_less_that_deep_in_A_eV": {"r²SCAN+rVV10": 0.0, "r²SCAN": 0.001, "PBEsol": 0.0, "LDA": 0.0, "HSE06": 0.001}, "clean_wall's_barrier_eV": {"r²SCAN+rVV10": 0.743, "r²SCAN": 0.774, "PBEsol": 0.729, "LDA": 0.766, "HSE06": 0.849}, "barrier_of_the_step_through_the_defect_upwards_and_downwards_eV": {"r²SCAN+rVV10": [0.923, 0.754], "r²SCAN": [0.953, 0.793], "PBEsol": [0.806, 0.689], "LDA": [0.827, 0.708], "HSE06": [1.035, 0.888]}, "highest_climb_to_pass_the_defect_upwards_and_downwards_eV": {"r²SCAN+rVV10": [0.943, 0.914], "r²SCAN": [0.966, 0.932], "PBEsol": [0.871, 0.844], "LDA": [0.911, 0.889], "HSE06": [1.035, 0.998]}, "agreement": "The methods agree on the sign of the defect's binding energy to the wall, and span 39% of the largest value. The methods agree on the sign of the barrier of the step through the defect, as the mean of its two directions, less the clean wall's, and span 98% of the largest value. The methods agree on the sign of the highest climb to pass the defect, in the harder direction, less the clean wall's barrier, and span 29% of the largest value.", "as_the_wall_passes": {"states": ["defect deep in A", "wall 8.8 Å below the defect", "top of band 1", "wall 3.8 Å below the defect", "top of band 2", "wall 1.2 Å above the defect", "top of band 3", "wall 6.3 Å above the defect", "defect deep in B"], "energies_eV": {"r²SCAN+rVV10": [0.0, -0.002, 0.739, -0.029, 0.895, 0.141, 0.914, 0.001, 0.0], "r²SCAN": [0.0, -0.003, 0.768, -0.033, 0.919, 0.126, 0.933, 0.001, 0.001], "PBEsol": [0.0, -0.002, 0.724, -0.027, 0.778, 0.089, 0.844, 0.001, 0.0], "LDA": [0.0, -0.001, 0.762, -0.022, 0.805, 0.097, 0.889, 0.001, 0.0], "HSE06": [0.0, -0.003, 0.844, -0.036, 1.0, 0.112, 0.999, 0.003, 0.001]}}, "in_r²SCAN+rVV10": {"clean_wall_energy_mJ_per_m2": -31, "single_domain": {"lattice_Å": {"a": 5.251, "b": 5.039, "c": 5.063}, "change_of_polarisation_as_the_wall_passes_by_Berry_phases_µC_per_cm2": 134.4}, "deep_in_A": {"Te in place of Hf": {"distances_to_the_nearest_counter_ions_Å": [1.97, 2.01, 2.03, 2.25, 2.27, 2.52, 2.59, 3.24], "Bader_charge": 2.49}, "furthest_move_of_a_host_atom": "O, by 0.28 Å"}, "deep_in_B": {"Te in place of Hf": {"distances_to_the_nearest_counter_ions_Å": [1.97, 2.01, 2.03, 2.25, 2.27, 2.52, 2.59, 3.24], "Bader_charge": 2.49}, "furthest_move_of_a_host_atom": "O, by 0.27 Å"}, "at_the_lowest_of_the_wall's_places": {"Te in place of Hf": {"distances_to_the_nearest_counter_ions_Å": [1.97, 2.02, 2.03, 2.25, 2.26, 2.52, 2.61, 3.27], "Bader_charge": 2.49}, "furthest_move_of_a_host_atom": "O, by 0.26 Å"}}, "from_the_last_filled_level_to_the_first_empty_one_on_the_k-mesh_deep_in_A_deep_in_B_and_at_the_lowest_place_eV": {"r²SCAN+rVV10": [3.55, 3.55, 3.56], "HSE06": [4.45, 4.45, 4.46], "with_the_walls_and_no_defect": {"r²SCAN+rVV10": 4.6, "HSE06": 5.72}}, "structure_in_r²SCAN+rVV10": {"about": "The atoms within 3.9 Å of the defect at the lowest of the wall's places, in Å from it.", "atoms": ["Te 0.000 0.000 0.000", "O -1.750 0.398 -0.820", "O 0.670 1.723 -0.810", "O 0.642 -0.873 -1.711", "O -1.156 1.179 1.530", "O -1.194 -1.545 1.148", "O 1.467 1.150 1.690", "O 1.442 -1.756 1.286", "O -1.794 -2.220 -1.598", "Zr -2.451 2.260 0.209", "O 3.243 0.409 -0.804", "Zr 2.647 2.211 0.227", "Zr -2.412 -0.413 2.520", "Zr -2.452 -0.470 -2.596", "Hf 0.132 2.575 2.522", "Zr 2.618 -0.403 2.519", "Hf 0.064 2.581 -2.588", "Zr 2.631 -0.414 -2.549", "O 0.749 -3.535 -0.831", "Hf 0.107 -2.718 2.534", "O 0.772 -0.936 3.524", "Hf 0.072 -2.732 -2.560", "O -1.143 0.992 -3.486", "O -1.806 3.038 -1.598", "Zr -2.416 -3.040 0.227"]}, "run_times": ["r²SCAN+rVV10 relaxation of the unit cell in our DFT code, with starts or steps proposed by the learned potential PET-MAD, and its Berry phases (12 atoms): 55 s on 8 vCPUs (AMD EPYC).", "r²SCAN+rVV10 relaxations and elastic bands of a clean wall in our DFT code, with starts or steps proposed by the learned potential PET-MAD (84 atoms): 2,424 s on 8 vCPUs (AMD EPYC).", "r²SCAN+rVV10 single points in our DFT code, with a search for lower electronic states (84 atoms): 437 s on 8 vCPUs (AMD EPYC).", "r²SCAN+rVV10 relaxations and elastic bands of the clean wall in the defect's cell, in our DFT code, with starts or steps proposed by the learned potential PET-MAD (168 atoms): 2,375 s on 16 vCPUs (AMD EPYC).", "r²SCAN+rVV10 relaxations of the defect with the wall at one place, in our DFT code, with starts or steps proposed by the learned potential PET-MAD, 6 runs (168 atoms): 188 to 526 s each on 16 vCPUs (Intel Xeon).", "r²SCAN+rVV10 relaxations in our DFT code, where the defect's forms at the wall's places differed, from each other's: 23 s on 16 vCPUs (Intel Xeon).", "a search by the learned potential PET-MAD for forms of the defect with one anion moved far, and r²SCAN+rVV10 relaxations in our DFT code of any low ones, 6 runs: 73 to 137 s each on 16 vCPUs (AMD EPYC, Intel Xeon).", "r²SCAN+rVV10 elastic bands of one step of the wall, in our DFT code, with starts or steps proposed by the learned potential PET-MAD, 3 runs (168 atoms): 1,126 to 1,800 s each on 16 vCPUs (AMD EPYC, Intel Xeon).", "r²SCAN+rVV10 single points in our DFT code, with a search for lower electronic states, 2 runs (168 atoms): 890 to 1,301 s each on 16 vCPUs (AMD EPYC).", "r²SCAN relaxation of the unit cell in our DFT code, with starts or steps proposed by the learned potential PET-MAD, and its Berry phases (12 atoms): 61 s on 8 vCPUs (AMD EPYC).", "r²SCAN single points in our DFT code, with a search for lower electronic states, 2 runs (168 atoms): 510 to 1,397 s each on 16 vCPUs (AMD EPYC).", "PBEsol relaxation of the unit cell in our DFT code, with starts or steps proposed by the learned potential PET-MAD, and its Berry phases (12 atoms): 62 s on 8 vCPUs (AMD EPYC).", "PBEsol single points in our DFT code, with a search for lower electronic states, 2 runs (168 atoms): 117 to 459 s each on 16 vCPUs (AMD EPYC, Intel Xeon).", "LDA relaxation of the unit cell in our DFT code, with starts or steps proposed by the learned potential PET-MAD, and its Berry phases (12 atoms): 55 s on 8 vCPUs (AMD EPYC).", "LDA single points in our DFT code, with a search for lower electronic states, 2 runs (168 atoms): 130 to 480 s each on 16 vCPUs (AMD EPYC, Intel Xeon).", "HSE06 relaxation of the unit cell in our DFT code, with starts or steps proposed by the learned potential PET-MAD (12 atoms): 60 s on 8 vCPUs (AMD EPYC).", "HSE06 single points in our DFT code, with a search for lower electronic states (168 atoms): 93 s on one H200.", "HSE06 single points in our DFT code, with a search for lower electronic states (168 atoms): 9,544 s on 16 vCPUs (AMD EPYC)."]}